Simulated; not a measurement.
{"formula": "YbPO4", "space_group": "I4_1/amd", "property": "relaxed structure and ground state", "method": {"name": "rev-vdW-DF2", "program": "VASP 6.6.1", "in_general": "The crystal is relaxed with density functional theory in VASP, a plane-wave PAW code, using rev-vdW-DF2, a nonlocal van der Waals functional, with spin. DFT starts from a learned potential's guess (PET-MAD or PET-OMat) where that lies near the starting structure, and from the starting structure too where the guess goes far. A few collinear magnetic orders are tried wherever a moment survives, and the relaxation keeps the starting symmetry unless such an order lowers it. All this is at 0 K, for perfectly ordered crystals, without zero-point energy, spin–orbit coupling or a Hubbard U. VASP gives the energies, forces and stresses, and our own optimiser moves the atoms and the cell, with the stress corrected for the finite cutoff.", "caveats": ["The ground state's runs didn't search the filling of the open d or f shell, so a state of lower energy, perhaps with a gap, may have been missed."]}, "notes": ["Yb's 4f electrons are in the valence. Functionals often place such levels poorly, and we haven't tested rev-vdW-DF2 on them."], "structure": {"origin_choice": 2, "cell": {"a": 6.861, "c": 6.033}, "sites": [["Yb", "4a", 0, 0.75, 0.125], ["P", "4b", 0, 0.25, 0.375], ["O", "16h", 0, 0.0736, 0.2143]], "relaxed_in": "rev-vdW-DF2", "starting_structure": "a measured one from the Crystallography Open Database", "before_relaxation": {"space_group": "I4_1/amd", "origin_choice": 2, "cell": {"a": 6.809, "c": 5.964}, "sites": [["Yb", "4a", 0, 0.75, 0.125], ["P", "4b", 0, 0.25, 0.375], ["O", "16h", 0, 0.074, 0.215]]}}, "values": {"volume_Å3_per_atom": 11.83, "density_g_per_cm3": 6.27, "formation_energy_eV_per_atom": -2.856, "band_gap_eV": 0.0, "magnetic_order": "ferromagnetic", "net_spin_moment_μB_per_formula_unit": 1.0, "largest_atomic_spin_moment_μB": 0.81}, "measured": ["Measured at an unlisted temperature: a = 6.809 Å and c = 5.964 Å (Ni et al., American Mineralogist 80, 21, 1995; COD 9001660). The relaxed volume is 2.7% larger. In the measured cell, the relaxed fractional coordinates put every atom within 0.01 Å of its measured place."], "notes_on_the_results": {"notes": ["Relaxed YbPO₄: space group I4_1/amd, 12 atoms in the primitive cell, 11.83 Å³ per atom, 6.27 g/cm³", "Neighbours: Yb has 8 O (4 at 2.28 and 4 at 2.38 Å) [distorted YbO₈ triangular dodecahedron]. P has 4 O at 1.55 Å. O has 1 P at 1.55 Å and 2 Yb at 2.28 and 2.38 Å. The shortest Yb–Yb distance is 3.75 Å.", "Formation energy: −2.856 eV per atom, from fcc Yb (space group Fm-3m), black P (space group Cmce; measured enthalpies usually start from red P or else from white P, which lies higher) and O₂ molecules.", "Magnetism: ferromagnetic, with a net moment of 1.00 μB per formula unit (μ₀M = 0.164 T). The moments within atomic spheres, whose radii are about 0.4 of each atom's shortest bond and so grow with it, are Yb 0.81, O 0.04 μB.", "This is the lowest state found from 12 collinear starts. On the structure relaxed from parallel spins, rougher runs with fewer k-points give the states these energies in meV per Yb, by the share of Yb–Yb pairs that are opposed: parallel, 0; 1/4 at 3.75 Å, 1/4 at 5.68 Å and half at 5.71 Å, +15.1; 1/4 at 3.75 Å, 3/4 at 5.68 Å and half at 5.71 Å, +19.4; half at 3.75 Å, half at 5.68 Å and all at 5.71 Å, +27; all at 3.75 Å, all at 5.68 Å and none at 5.71 Å, +61. An order that turns over less often, as with two layers up and two down, or unevenly, as with one spin in four, lies closer to parallel spins, at +15.1 meV per Yb in the rougher runs, but isn't counted as the best other state. The list leaves out further states, from +27 up.", "Band gap (rev-vdW-DF2): none, so it is a metal. The density of states at the Fermi level, averaged over about 0.1 eV, is 1.51 per eV per atom. Its spin polarisation is 100%, in favour of the minority spin. It is a half-metal: the majority spin has a gap of 5.96 eV, with the Fermi level 0.40 eV above the gap's lower edge."]}, "run_times": {"this_calculation": ["VASP, rev-vdW-DF2 single point, 12 runs (12 atoms): from 67 s (5×5×5 k-mesh, light settings) to 22 min (4×4×4 k-mesh, spin-polarised, light settings) on 16 vCPUs, summing to 68 min.", "VASP, rev-vdW-DF2 single point, 5 runs (spin-polarised, light settings): from 9.1 min (24 atoms, 48 k-points) to 2.4 h (48 atoms, 24 k-points) on 32 vCPUs (AMD EPYC), summing to 4.3 h.", "The learned potential PET-OMat, finite-difference Hessian to precondition DFT's relaxation, 3 runs (12 atoms): 6 to 16 s each on 4 vCPUs (AMD EPYC), summing to 31 s.", "VASP, rev-vdW-DF2 relaxation, 3 runs (12 atoms, spin-polarised): from 13 min (5×5×5 k-mesh, 5 steps) to 29 min (7×7×7 k-mesh, 3 steps) on 16 vCPUs, summing to 67 min.", "VASP, rev-vdW-DF2 single point with band energies (12 atoms, 7×7×7 k-mesh, bands at 115 k-points, spin-polarised): 15 min on 16 vCPUs (Intel Xeon).", "Together these used 177 vCPU-hours."]}}